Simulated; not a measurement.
{"formula": "ScMoMn4", "space_group": "F-43m", "property": "relaxed structure and formation energy", "method": {"name": "r²SCAN", "program": "dft", "known_error": "On magnetic metals in our tests, it missed measured formation enthalpies by 0.08 eV per atom and volumes by 2% on average. Its competing phases and elements may have used any of our builds. Put on one zero, their energies agreed within 0.13 meV per atom in nine of ten, but about one magnetic run in fifty ended in another state."}, "notes": ["A learned potential took the relaxation's first steps, and DFT finished it. No distortion of lower symmetry was looked for, except any that an order of spins or orbitals brings, so the crystal may be unstable against one.", "The hull is built from a list of measured and predicted phases of these elements, in the same method. Most of those were relaxed by a learned potential and then loosely by DFT, which in a few left the potential's cell as it was.", "In our tests the cohesive energies of 22 transition metals missed by 0.4 eV per atom on average, and a compound carries its elements' errors in proportion.", "The states at the Fermi level are averaged over about 0.1 eV.", "The formation energy is relative to hcp Sc (ferromagnetic in r²SCAN, unlike the real metal; the moments lower that metal by about 40 meV per Sc atom), bcc Mo and antiferromagnetic δ-Mn (lower in r²SCAN than its usual form).", "Our list of phases has no other structure of this formula, so none was compared.", "r²SCAN can give a metal moments that are too large, or that the real one lacks, and can choose the wrong order.", "r²SCAN's large moments on Mn made several metals' volumes over 5% too large in our tests."], "caution": "Some of these results are doubtful; see the notes after them.", "structure": {"cell": {"a": 7.124}, "sites": [["Sc", "4a", 0, 0, 0], ["Mo", "4c", 0.25, 0.25, 0.25], ["Mn", "16e", 0.6248, 0.6248, 0.6248]], "relaxed_in": "r²SCAN", "before_relaxation": {"source": "a calculated one from the Alexandria database", "space_group": "F-43m", "cell": {"a": 6.821}, "sites": [["Sc", "4a", 0, 0, 0], ["Mo", "4c", 0.25, 0.25, 0.25], ["Mn", "16e", 0.625, 0.625, 0.625]]}}, "values": {"formation_energy_eV_per_atom": 0.039, "energy_above_hull_meV_per_atom": 118, "cohesive_energy_eV_per_atom": 3.72, "band_gap_eV": 0.0, "states_at_fermi_level_per_eV_per_atom": 0.95, "unenhanced_sommerfeld_coefficient_mJ_per_K2_per_mol_of_atoms": 2.24, "density_g_per_cm3": 6.63, "volume_Å3_per_atom": 15.06, "magnetic_order": "antiferromagnetic", "kind_of_order_is_decided_in_this_method": true, "net_moment_μB_per_formula_unit": 0.0, "dimensions_of_bonding": 3, "is_polar": false, "nearest_neighbours_Å": {"Mn–Mn": 2.51, "Mo–Mn": 2.95, "Sc–Mn": 2.95}, "neighbours": {"Sc": "12 Mn at 2.95 Å and 4 Mo at 3.08 Å", "Mo": "12 Mn at 2.95 Å and 4 Sc at 3.08 Å", "Mn": "6 Mn (3 at 2.51 and 3 at 2.52 Å), 3 Mo at 2.95 Å and 3 Sc at 2.95 Å [icosahedron]"}, "lowest_mixture_of_other_formulas": [{"formula": "Sc6Mn23", "space_group": "Fm-3m", "share_of_atoms": 0.806, "formation_energy_eV_per_atom": -0.098, "structure_is_by_analogy": true}, {"formula": "Mo", "share_of_atoms": 0.167}, {"formula": "Mn", "share_of_atoms": 0.028}], "energy_above_that_mixture_meV_per_atom": 118}, "notes_on_the_results": {"notes": ["In its magnetic order, a distortion strains the crystal by up to 1.4% and shifts atoms by up to 0.04 Å, which is averaged out in the structure that is given."]}, "run_times": {"relaxation_and_ground_state": ["The learned potential PET-OMat, first guess at the structure, which DFT may not use (6 atoms): 10 s on 4 vCPUs (Intel Xeon).", "r²SCAN single point, 3 runs (6 atoms, spin-polarised): from 14 s (5×5×5 k-mesh) to 20 s (8×8×8 k-mesh, light settings) on 4 vCPUs (AMD EPYC), summing to 53 s.", "r²SCAN relaxation (6 atoms, 8×8×8 k-mesh, spin-polarised, 5 steps): 18 s on 4 vCPUs (AMD EPYC).", "r²SCAN relaxation, 3 runs (spin-polarised): from 19 s (6 atoms, 8×8×8 k-mesh, 9 steps) to 44 s (12 atoms, 256 k-points, 8 steps) on 16 vCPUs (AMD EPYC), summing to 90 s.", "r²SCAN single point, 17 runs: from 7 s (6 atoms, 8×8×8 k-mesh, light settings) to 41 s (12 atoms, 256 k-points, spin-polarised, light settings) on 4 vCPUs (AMD EPYC), summing to 5.6 min.", "r²SCAN single point, 7 runs (12 atoms, spin-polarised): from 11 s (256 k-points, light settings) to 27 s (500 k-points) on 16 vCPUs (AMD EPYC), summing to 2.1 min.", "r²SCAN single point with band energies (12 atoms, 500 k-points, bands at 215 k-points, spin-polarised): 53 s on 16 vCPUs (AMD EPYC).", "Together these used 99 vCPU-minutes."]}}